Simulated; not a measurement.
{"formula": "Y6InP2S3", "space_group": "C2/m", "property": "plasma frequency and Fermi velocity", "method": {"name": "r²SCAN", "program": "The DFT code and BoltzTraP2 26.3.1", "known_error": "In our tests on 28 metals, its plasma frequencies missed the measured ones by 13% in the median and were mostly too high, most of all in the magnets Fe and FeSn, at 1.7 and 2.6 times the measured."}, "notes": ["BoltzTraP2 interpolated the bands from 614 irreducible k-points. The sums over the Fermi surface are at 300 K, without spin–orbit coupling. The plasma frequency is Drude's, unscreened. All electrons are taken to have one mean free path λ, which isn't calculated. Correlations that make electrons heavier are left out."], "values": {"plasma_frequency_eV": 3.16, "rms_fermi_velocity_1e5_m_per_s": 5.62, "resistivity_times_mean_free_path_1e-16_ohm_m2": 28.7, "lowest_plasma_frequency_eV": 2.9, "highest_plasma_frequency_eV": 3.34, "resistivity_times_mean_free_path_along_best_axis_1e-16_ohm_m2": 25.0, "resistivity_times_mean_free_path_along_worst_axis_1e-16_ohm_m2": 34.6}, "structure": {"cell": {"a": 17.638, "b": 3.969, "c": 8.177, "beta": 103.17}, "sites": [["Y", "4i", 0.1702, 0, 0.5778], ["Y", "4i", 0.1711, 0, 0.0936], ["Y", "4i", 0.4982, 0, 0.7318], ["In", "2a", 0, 0, 0], ["P", "4i", 0.332, 0, 0.6634], ["S", "2c", 0, 0, 0.5], ["S", "4i", 0.3318, 0, 0.1692]], "relaxed_in": "r²SCAN", "starting_structure": "a calculated one from the Alexandria database"}, "ground_state": {"method": "r²SCAN", "program": "dft", "energy_above_hull_meV_per_atom": 81, "magnetic_order": "none"}, "notes_on_the_results": {"notes": ["The plasma frequency is 3.34 eV at 18° from the normal to the ab plane, 3.24 along b and 2.90 at 18° from a, with a root mean square of 3.16. On their own k-mesh, these sums have 0.28 states per eV and atom at the Fermi level.", "The resistivity times λ is 25.0 × 10⁻¹⁶ Ω m² at 10° from the normal to the ab plane, 28.2 along b and 34.6 at 10° from a, with a harmonic mean of 28.7."]}, "run_times": {"this_property": ["r²SCAN single point with band energies, 5 runs (12 atoms, 160 k-points): from 10 s (bands at 82 k-points) to 28 s (bands at 614 k-points) on 16 vCPUs (AMD EPYC), summing to 91 s.", "BoltzTraP2, band interpolation and Boltzmann transport, 3 runs (12 atoms, 4 bands): from 2 s (82 irreducible k-points) to 6 s (614 irreducible k-points) on 4 vCPUs (AMD EPYC), summing to 12 s.", "Together these used 25 vCPU-minutes."]}}